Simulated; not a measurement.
{"title": "The residual resistivity of Ni2Al3 (D513) with vacancies on sites of Al, 12.0 for each 100 of all its sites, which is 20% of its Al sites", "composition, at.%": {"Al": 54.5, "Ni": 45.5}, "the perfect crystal": "Ni2Al3 (D513), P-3m1 (164)", "series": ["The residual resistivity of Ni2Al3 (D513) with vacancies on sites of Al", "The residual resistivity of Ni2Al3 (D513) with defects, about 12 for each 100 of all the crystal's sites", "The residual resistivity of aluminides with vacancies on sites of Al, about 12 for each 100 of all the crystal's sites"], "method": "The Kubo–Greenwood formula, summed by our own script on the levels and velocities of plane-wave PAW DFT in VASP 6.6.1, in r²SCAN, PBEsol and LDA, all on structures that PBEsol relaxed at 400 eV on 2×2×2 k-points. Each method has one self-consistent run on each cell, on 8 other inequivalent k-points, at 400 eV, with a Gaussian smearing of 0.1 eV and the PBE PAW datasets Al and Ni. These cells have no spin, since PBEsol, begun with parallel moments, had kept none over 0.15 μB by the end of its relaxation, though its iterations can lose weak ones. A periodic cell conducts perfectly by itself, so each one's conductivity, as a mean over directions, was summed with an added scattering rate η of 0.1 to 0.5 eV (a Lorentzian's half width), and fitted to 1/(ρ + aη) + cη. The result is the cells' mean ρ, and the extrapolation is our own. The atoms are at rest, so it leaves out phonons, as well as grain boundaries, surfaces, spin–orbit coupling and localisation beyond the cell.", "structures found by": "Three supercells of different shapes each had 120 Al and 80 Ni sites. In each, 24 random Al atoms were taken out. Each cell was shaken and relaxed on the learned potential PET-MAD, and PBEsol then relaxed its atoms and its cell. The disorder is frozen in, and wasn't annealed. We didn't calculate whether the crystal would hold so much, or would hold it in this form, so a real film may instead have other defects, clusters or a second phase.", "our tests": "We compared about 680 of our results with about 3 defects for each 100 sites, in PBEsol, with the dilute limit by another method and program, which they needn't match exactly. In hosts with ample carriers, about 530 defects with no spin gave a median of 0.99 times that limit, with four fifths between 0.78 and 1.22 times, and all between 0.3 and 2.5. Another 70 weak scatterers, whose limit is under 5 µΩ·cm, gave 0.8 to 2.3 times, and 34 that were run with spin 0.2 to 1.9. In semimetals and other hosts with few carriers, 46 gave 0.1 to 3.3 times. That leaves out the cases that we call unresolved and ten whose guests lay in another place, and no larger amount was compared. The functionals share these errors, so their spread is no bound on them.", "lab check": "This method narrowly passed its lab check on crystals. r²SCAN (or PBEsol, for three with moments) was off by a factor of 1.32 on average, where our limit for passing is 1.35, against the measured residual resistivities of 21 crystals with 2 to 26% of vacancies or solutes. It gave 0.6 to 1.3 times the measured value, but 3.5 times for one nitride whose perfect crystal is unstable. It put in the right order all ten pairs that differ only in amount, and whose measured values differ by over 20%. None had interstitials or exchanged atoms, and none was of NiAl, TiN, Ru, Mo, Rh or Ir.", "doubts": ["Some of these results are doubtful; see the notes after them."], "results": {"r²SCAN": {"the residual resistivity, in µΩ·cm": 70.2, "the same from each cell alone, µΩ·cm": [64.6, 77.4, 68.6], "the same from η of 0.2 to 0.6 eV, µΩ·cm": 72.1, "states at the Fermi level, per eV and atom": 0.4, "the perfect crystal's states there": 0.25}, "PBEsol": {"the residual resistivity, in µΩ·cm": 65.0, "the same from each cell alone, µΩ·cm": [59.5, 71.1, 64.5], "the same from η of 0.2 to 0.6 eV, µΩ·cm": 66.8, "states at the Fermi level, per eV and atom": 0.42, "the perfect crystal's states there": 0.28}, "LDA": {"the residual resistivity, in µΩ·cm": 63.5, "the same from each cell alone, µΩ·cm": [58.0, 69.3, 63.1], "the same from η of 0.2 to 0.6 eV, µΩ·cm": 65.3, "states at the Fermi level, per eV and atom": 0.41, "the perfect crystal's states there": 0.28}}, "the methods' range, as % of their mean": 10, "the resistivity over the number of defects for each 100 of all the sites, µΩ·cm": {"r²SCAN": 5.9, "PBEsol": 5.4, "LDA": 5.3}, "each element's rough share of the states at the Fermi level within the atoms' spheres, in r²SCAN, %": {"Al": 12, "Ni": 88}, "the relaxed cells, in PBEsol": {"density, g/cm³": 5.22, "the perfect crystal's density, g/cm³": 4.89, "swelling over the perfect crystal with as many sites, % by volume (unsure by 0.5 points or more)": -13.9, "the largest principal strain of any cell against the perfect crystal, at equal volumes, % (unsure by up to 2 points)": 11.4, "rms move of the atoms from their sites, Å": 1.15, "shortest and typical distance from an atom of the first element to the nearest of the second, Å": {"Ni–Ni": [2.34, 2.53], "Ni–Al": [2.28, 2.38], "Al–Al": [2.51, 2.69]}}, "the first cell": {"vectors, Å": [[-5.086, 9.682, 4.415], [11.817, 7.117, 0.615], [-2.411, 3.031, -13.711]], "atoms, Å": [["Al", 8.9, 10.27, -12.28], ["Al", -1.35, 4.8, -11.04], ["Al", -1.96, 5.23, -6.36], ["Al", 0.41, 4.12, -7.34], ["Al", 9.61, 10.32, -3.67], ["Al", -2.73, 5.57, -1.78], ["Al", -0.33, 4.6, -2.68], ["Al", 9.16, 10.74, 0.97], ["Al", -1.64, 9.26, -10.1], ["Al", -3.46, 6.13, -9.92], ["Al", -4.0, 8.65, -6.72], ["Al", -1.77, 7.28, -8.08], ["Al", 7.63, 13.69, -4.16], ["Al", 7.23, 15.03, -1.54], ["Al", -2.19, 7.8, -3.27], ["Al", -2.85, 6.22, 0.79], ["Al", -1.43, 9.6, 3.46], ["Al", -5.45, 9.47, -10.32], ["Al", -1.47, 2.6, -9.32], ["Al", -3.76, 10.64, -8.61], ["Al", -5.03, 11.63, -1.39], ["Al", -2.92, 10.28, -2.55], ["Al", -5.06, 9.4, 0.41], ["Al", -0.52, 2.45, -1.02], ["Al", -3.59, 10.76, 2.33], ["Al", 1.85, 3.31, -4.05], ["Al", 1.45, 5.87, -1.18], ["Al", 3.6, 4.86, -2.27], ["Al", 1.13, 3.88, 0.92], ["Al", 0.68, 8.22, -11.25], ["Al", 2.91, 6.92, -12.49], ["Al", 0.36, 6.16, -9.32], ["Al", 0.11, 8.73, -6.5], ["Al", 2.24, 7.29, -7.52], ["Al", -0.08, 6.61, -4.77], ["Al", -0.51, 9.2, -1.74], ["Al", 1.68, 7.97, -2.87], ["Al", -0.62, 7.16, -0.02], ["Al", 1.06, 8.6, 1.83], ["Al", 3.43, 7.16, 0.43], ["Al", -2.02, 12.02, -7.04], ["Al", 0.24, 10.88, -8.18], ["Al", -1.18, 11.76, -1.0], ["Al", 1.32, 11.05, -1.96], ["Al", -1.23, 9.64, 0.87], ["Al", 3.28, 2.56, -0.61], ["Al", 0.18, 13.08, -10.16], ["Al", -4.54, 12.97, -7.69], ["Al", -2.56, 14.54, -6.28], ["Al", -0.22, 14.07, -7.39], ["Al", -2.6, 12.21, -4.41], ["Al", -0.91, 13.86, -2.65], ["Al", 0.51, 13.15, 3.02], ["Al", 4.5, 8.32, -10.85], ["Al", 1.65, 16.61, -7.56], ["Al", 4.49, 6.12, -9.13], ["Al", 4.0, 8.85, -6.11], ["Al", 6.18, 7.59, -7.17], ["Al", 3.82, 6.69, -4.34], ["Al", 3.53, 9.43, -1.3], ["Al", 5.6, 7.84, -2.31], ["Al", 4.95, 8.54, 2.28], ["Al", 2.37, 9.58, -9.47], ["Al", 2.06, 12.32, -6.66], ["Al", 4.13, 10.96, -7.78], ["Al", 1.78, 10.11, -4.78], ["Al", 3.09, 13.87, -2.17], ["Al", 3.68, 11.44, -3.04], ["Al", 2.58, 14.52, 2.59], ["Al", 2.12, 14.35, -8.66], ["Al", 1.28, 12.66, -4.15], ["Al", 0.93, 15.18, -1.15], ["Al", 0.91, 12.88, 0.34], ["Al", 7.8, 6.8, -3.75], ["Al", 7.31, 9.69, -0.94], ["Al", 9.51, 8.16, -1.91], ["Al", 7.07, 7.27, 0.88], ["Al", 6.49, 11.79, -10.91], ["Al", 6.33, 9.7, -8.97], ["Al", 5.88, 12.33, -6.19], ["Al", 8.08, 11.06, -7.27], ["Al", 5.8, 10.22, -4.17], ["Al", 6.72, 12.19, 2.45], ["Al", 4.29, 13.11, -9.59], ["Al", 3.79, 15.0, -6.62], ["Al", 6.14, 14.4, -7.83], ["Al", 4.8, 15.24, -0.59], ["Al", 5.72, 12.53, -1.51], ["Al", 4.62, 12.98, 1.12], ["Al", 9.36, 6.1, -0.18], ["Al", 6.55, 14.82, 3.31], ["Al", 3.46, 18.07, -5.9], ["Al", 5.57, 17.16, -7.14], ["Al", 3.39, 15.92, -4.06], ["Al", 8.01, 8.93, -5.61], ["Al", 5.16, 17.26, -2.33], ["Ni", -3.21, 5.55, -12.34], ["Ni", 0.52, 3.79, -9.75], ["Ni", -1.65, 4.94, -8.7], ["Ni", -0.13, 4.24, -5.01], ["Ni", -2.15, 5.57, -4.06], ["Ni", -0.71, 4.83, -0.32], ["Ni", -3.36, 8.05, -11.66], ["Ni", -1.84, 9.66, -7.57], ["Ni", -3.66, 8.37, -9.18], ["Ni", -2.05, 7.74, -5.66], ["Ni", -4.27, 8.97, -4.32], ["Ni", -2.65, 8.26, -0.81], ["Ni", -3.17, 8.44, 1.7], ["Ni", -0.99, 7.41, 2.45], ["Ni", -5.96, 11.75, -9.48], ["Ni", -4.18, 11.05, -6.19], ["Ni", -4.7, 11.34, -3.78], ["Ni", -3.14, 10.66, -0.07], ["Ni", -0.22, 2.13, -3.42], ["Ni", 1.39, 1.51, 0.28], ["Ni", 1.76, 5.64, -3.61], ["Ni", 3.25, 4.8, 0.13], ["Ni", 1.25, 6.27, 1.22], ["Ni", 2.46, 7.2, -9.99], ["Ni", 0.32, 8.51, -8.87], ["Ni", 1.92, 7.8, -5.21], ["Ni", -0.29, 9.01, -4.15], ["Ni", 1.44, 8.32, -0.54], ["Ni", 0.45, 10.79, 2.7], ["Ni", 0.43, 10.6, -10.63], ["Ni", -1.72, 11.68, -9.45], ["Ni", -0.16, 11.11, -5.79], ["Ni", -0.6, 11.32, -3.29], ["Ni", 0.88, 10.56, 0.28], ["Ni", -1.23, 12.04, 1.43], ["Ni", -2.33, 14.08, -8.63], ["Ni", 0.74, 5.81, -11.87], ["Ni", -0.72, 13.44, -5.13], ["Ni", 2.38, 5.05, -8.42], ["Ni", 3.97, 4.35, -4.64], ["Ni", 5.43, 5.89, -0.66], ["Ni", 6.5, 7.38, -9.58], ["Ni", 4.28, 8.52, -8.49], ["Ni", 5.87, 7.86, -4.75], ["Ni", 3.72, 9.07, -3.71], ["Ni", 5.32, 8.5, -0.05], ["Ni", 3.14, 9.62, 1.07], ["Ni", 4.46, 10.7, -10.2], ["Ni", 2.21, 11.97, -9.1], ["Ni", 3.84, 11.2, -5.39], ["Ni", 3.46, 13.58, -4.59], ["Ni", 3.13, 11.82, -0.63], ["Ni", 2.54, 12.03, 1.9], ["Ni", 4.73, 10.9, 2.67], ["Ni", -0.1, 15.35, -9.35], ["Ni", 1.56, 14.62, -5.96], ["Ni", 1.28, 14.93, -3.52], ["Ni", 2.81, 14.19, 0.2], ["Ni", 5.75, 5.53, -3.17], ["Ni", 7.41, 4.95, 0.55], ["Ni", 7.65, 9.07, -3.24], ["Ni", 9.25, 8.38, 0.49], ["Ni", 7.0, 9.71, 1.61], ["Ni", 8.38, 10.81, -9.74], ["Ni", 6.23, 12.06, -8.57], ["Ni", 7.78, 11.35, -4.82], ["Ni", 5.56, 12.57, -3.89], ["Ni", 7.3, 11.87, 0.15], ["Ni", 5.18, 10.82, 0.23], ["Ni", 6.3, 14.23, -10.29], ["Ni", 4.23, 15.67, -8.86], ["Ni", 5.75, 14.69, -5.37], ["Ni", 5.32, 14.81, -2.93], ["Ni", 6.76, 14.19, 0.72], ["Ni", 4.68, 15.41, 1.8], ["Ni", 4.51, 13.4, 3.63], ["Ni", 6.64, 9.39, -11.45], ["Ni", 5.44, 17.04, -4.74], ["Ni", 8.3, 8.64, -7.98], ["Ni", 9.87, 7.92, -4.29]]}, "notes_on_the_results": {"doubts": ["In the relaxation up to 84% of a cell's atoms on sites moved by over 0.6 Å, so the lattice has partly rebuilt itself, and the name says only how it began.", "A cell changed its shape by 11%, which a film's surroundings might not allow."]}, "run_times": ["relaxations with the learned potential PET-MAD, and not DFT, 4 runs (176 to 200 atoms): 23 to 500 s each on 4 vCPUs (AMD EPYC, Intel Xeon).", "PBEsol test for moments, in VASP, 4 runs (176 to 200 atoms): 869 to 1,254 s each on 32 vCPUs (AMD EPYC, Intel Xeon).", "PBEsol relaxation, in VASP, 5 runs (176 to 200 atoms): 1,099 to 3,224 s each on 32 vCPUs (AMD EPYC, Intel Xeon).", "r²SCAN single point with optical matrix elements, in VASP, 6 runs (176 to 200 atoms): 2,294 to 3,762 s each on 32 vCPUs (AMD EPYC, Intel Xeon).", "PBEsol single point with optical matrix elements, in VASP, 6 runs (176 to 200 atoms): 1,503 to 2,017 s each on 32 vCPUs (AMD EPYC, Intel Xeon).", "LDA single point with optical matrix elements, in VASP, 6 runs (176 to 200 atoms): 876 to 1,844 s each on 32 vCPUs (AMD EPYC, Intel Xeon)."]}